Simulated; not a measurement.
{"formula": "CeCuSbH", "space_group": "P3m1", "property": "band gap", "method": {"name": "HSE06, without phonons or spin–orbit coupling", "program": "dft", "known_error": "We have no test on such magnets, and in our tests on 44 magnetic insulators of 3d metals HSE06 missed the measured gap by 0.7 eV on average."}, "notes": ["Whether the gap is direct is judged in the zone of the magnetic cell, which is twice as large as the crystal's primitive cell and folds its bands.", "Spin–orbit coupling, which is left out, splits a partly filled f shell, and may change this gap markedly.", "The remaining notes are on the crystal's structure and ground state.", "r²SCAN leaves the 4f electron of trivalent Ce at the Fermi level, which can make an insulator a metal. A partly filled 4f shell has several states in r²SCAN, and a calculation can end in one that is up to 0.1 eV per atom above the lowest.", "r²SCAN can choose the wrong magnetic order, or give one to a crystal that really has none."], "caution": "The crystal's structure or ground state is in some doubt; see the notes after the results.", "values": {"band_gap_eV": 0.98, "gap_type": "indirect", "least_direct_gap_eV": 1.26, "band_gap_with_spin_orbit_eV": null}, "structure": {"cell": {"a": 4.357, "c": 4.511}, "sites": [["Ce", "1a", 0, 0, 0], ["Cu", "1b", "1/3", "2/3", 0.4064], ["Sb", "1c", "2/3", "1/3", 0.5301], ["H", "1b", "1/3", "2/3", 0.0438]], "relaxed_in": "r²SCAN", "starting_structure": "a calculated one from the Alexandria database"}, "ground_state": {"method": "r²SCAN", "program": "dft", "energy_above_hull_meV_per_atom": 0, "band_gap_eV": 0.64, "band_gap_with_spin_orbit_eV": 0.59, "magnetic_order": "antiferromagnetic", "kind_of_order_is_decided_in_this_method": false}, "notes_on_the_results": {"notes": ["HSE06 with spin–orbit coupling isn't set up here for magnets. The change that the coupling makes in r²SCAN would leave a gap of 0.93 eV, but what it does to this partly filled shell there needn't hold in HSE06.", "The remaining notes are on the crystal's structure and ground state.", "The magnetic order is undecided, since the lowest states are too close to rank with confidence.", "The gap depends on the order: in r²SCAN and on the same k-points, another state, with a net moment of 1.0 μB per formula unit, has a gap that is 0.13 eV narrower.", "A run with spin–orbit coupling can settle in several states, so it was started both afresh and from the saved density of a run without the coupling. The start from the density gives the values with the coupling, since it ended 34 meV per Ce atom below the fresh start, which had no gap, or one under 0.05 eV. These starts can't rule out a still lower state. Each run that read the density was on the DFT code, and its time includes a repeat of the run that saved it."]}, "run_times": {"this_property": ["HSE06 single point with band energies, 2 runs (8 atoms, 60 k-points, bands at 13 k-points, spin-polarised): 5.8 to 8.9 min each on 16 vCPUs (Intel Xeon).", "PBEsol+U single point, 2 runs (8 atoms, 18 k-points, spin-polarised): 27 to 33 s each on 4 vCPUs (Intel Xeon).", "PBEsol+U search for the lowest filling of the orbitals (8 atoms, 18 k-points, spin-polarised, light settings): 84 s on 4 vCPUs (Intel Xeon).", "Together these used 4.1 vCPU-hours."]}}